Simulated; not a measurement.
{"formula": "Au8Zn2Sn", "space_group": "C2/m", "property": "orbital make-up of the electronic states", "method": {"name": "r²SCAN, with Löwdin's projections of the states", "program": "our DFT code", "known_error": "In our tests on 61 crystals, our DFT code and VASP agreed within 0.05 eV on a centre and 1 point on a share nine times in ten, but another choice of orbitals often changes a share by 10 to 60% of itself, and typically moves a centre by 0.1 eV, or by 0.3 for an early metal's d and 0.7 for a metal's p."}, "notes": ["Our DFT code projects the states on free atoms' orbitals, made orthogonal by Löwdin's method, and our own script averages over energy, so counts and shares are approximate.", "A shell's centre is the mean energy of the middle 80% of its filled states, over all its element's atoms, and its marks are the means around their 10% and 90% points. Its count includes its share of the bonds, so a formally empty shell has one too.", "In our tests against measurement (in arXiv:1505.05245 and arXiv:2007.11150), r²SCAN put the d states of Zn and Cd 1.6 to 3.2 eV too high.", "Energies are from the Fermi level, and states are counted down to −12 eV, or −17 for Zn 3d, Sn 5s and Sn 5p. A shell may have gaps between its marks, so its centre is a mean and needn't be a level. Weight in a distant band can pull a mark far out, and the centre too.", "Densities of states are of both spins, and are converged to about 5%, except beside narrow peaks and in dips. Those at the Fermi level are averaged over about 0.1 eV, so beside a steep edge they take in its tail.", "These states are calculated without spin–orbit coupling, which would split Au 5d and Sn 5p."], "caution": "Some of these results are doubtful; see the notes after them.", "structure": {"cell": {"a": 15.45, "b": 5.686, "c": 4.545, "beta": 92.57}, "sites": [["Au", "4i", 0.1899, 0, 0.2476], ["Au", "4i", 0.449, 0, 0.7461], ["Au", "8j", 0.1341, 0.2579, 0.7349], ["Zn", "4i", 0.2832, 0, 0.7605], ["Sn", "2a", 0, 0, 0]], "relaxed_in": "r²SCAN", "starting_structure": "a calculated one from the Alexandria database"}, "values": {"filled_shells": {"Au 5d": {"electrons_per_atom": 9.8, "centre_eV": -4.64, "lower_mark_eV": -6.6, "upper_mark_eV": -2.9}, "Zn 3d": {"electrons_per_atom": 10.0, "centre_eV": -7.76, "lower_mark_eV": -8.0, "upper_mark_eV": -6.6}, "Sn 5s": {"electrons_per_atom": 1.8, "centre_eV": -7.05, "lower_mark_eV": -9.7, "upper_mark_eV": -1.5}, "Sn 5p": {"electrons_per_atom": 2.7, "centre_eV": -3.72, "lower_mark_eV": -7.0, "upper_mark_eV": -0.4}}, "states_at_the_fermi_level_per_eV_per_atom": 0.31, "mean_states_per_eV_per_atom_in_ranges_from_the_fermi_level": {"−1.5 to 0 eV": 0.3, "−0.3 to 0 eV": 0.31, "0 to 0.3 eV": 0.3, "0 to 1.5 eV": 0.27}, "shares_at_the_fermi_level_percent": {"Au 5d": 19, "Sn 5p": 19, "Sn 5s": 2, "the rest": 59}, "states_at_the_fermi_level_per_eV_per_atom_of_its_element": {"Au 5d": 0.082, "Zn 3d": 0.005, "Sn 5s": 0.073, "Sn 5p": 0.65}}, "ground_state": {"method": "r²SCAN", "program": "our DFT code", "energy_above_hull_meV_per_atom": 57, "magnetic_order": "none"}, "notes_on_the_results": {"notes": ["Within 1.5 eV of the Fermi level the density of states, per eV and atom and averaged over about 0.1 eV, is highest (0.33) at −0.65 eV. Within 1.5 eV of the Fermi level it is lowest (0.22) at +0.75 eV.", "The rest of the states lies in shells that aren't named, such as most elements' outer s, or in no orbital, as between the atoms. At the Fermi level it is so large that the named shells are a poor description. Most metals' empty p shells aren't projected on, so their neighbours' counts and shares take in part of that weight.", "The remaining notes are on the crystal's structure and ground state.", "Another structure of this formula, one from Alexandria in space group C2/m too but with its atoms arranged differently, lies 23 meV per atom below the crystal."]}, "run_times": {"this_property": ["Our DFT code, r²SCAN single point with density of states (11 atoms, 392 k-points, 2,160-point k-mesh for the density of states): 72 s on 16 vCPUs (Intel Xeon)."]}}